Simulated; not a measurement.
{"formula": "AlTa4S8", "space_group": "P6_3/mmc", "property": "electric field gradients and quadrupole couplings", "method": {"name": "r²SCAN", "program": "dft", "known_error": "In our tests on 74 crystals, 83 quadrupole couplings of various elements lay typically 10% from the measured ones, and within 25% four times in five, though small ones can be far off."}, "notes": ["The gradients are for atoms at rest. Vzz is the tensor's principal value of largest size. A coupling is the size of eQVzz/h, for the isotope's tabulated quadrupole moment Q (Stone, IAEA, INDC(NDS)-0833, 2021). A site's number counts its element's sites in the structure's order.", "Spin–orbit coupling is left out, which can move the gradients at and beside Ta. In our tests it moved some heavy elements' by next to nothing, and Bi's in Bi₂Se₃ by over half."], "caution": "Some of these results are doubtful; see the notes after them.", "values": {"sites": {"Al": {"Vzz_1e21_V_per_m2": -0.81, "asymmetry": 0.0, "Vzz_axis": "along c", "isotope": "27Al", "quadrupole_coupling_size_MHz": 2.87, "highest_NQR_line_MHz": 0.861}, "Ta1": {"Vzz_1e21_V_per_m2": -6.83, "asymmetry": 0.0, "isotope": "181Ta", "quadrupole_coupling_size_MHz": 523, "highest_NQR_line_MHz": 112}, "Ta2": {"Vzz_1e21_V_per_m2": -7.14, "asymmetry": 0.88, "isotope": "181Ta", "quadrupole_coupling_size_MHz": 547, "highest_NQR_line_MHz": 108}, "S1": {"Vzz_1e21_V_per_m2": -2.81, "asymmetry": 0.0, "isotope": "33S", "quadrupole_coupling_size_MHz": 4.71, "highest_NQR_line_MHz": 2.36}, "S2": {"Vzz_1e21_V_per_m2": 4.06, "asymmetry": 0.29, "isotope": "33S", "quadrupole_coupling_size_MHz": 6.81, "highest_NQR_line_MHz": 3.45}}}, "structure": {"cell": {"a": 6.657, "c": 12.105}, "sites": [["Al", "2a", 0, 0, 0], ["Ta", "2b", 0, 0, 0.25], ["Ta", "6h", 0.4942, 0.9884, 0.25], ["S", "4f", "1/3", "2/3", 0.1195], ["S", "12k", 0.1675, 0.335, 0.6208]], "relaxed_in": "r²SCAN", "starting_structure": "a guess, made by putting other elements into another crystal's structure, and relaxing or resizing it with learned potentials"}, "ground_state": {"method": "r²SCAN", "program": "dft", "energy_above_hull_meV_per_atom": 0, "magnetic_order": "none"}, "notes_on_the_results": {"notes": ["By Löwdin's projections, Al's p orbital along the axis of Vzz holds 0.61 electrons, and the two across it 0.57 each on average. These counts move charge from anions to cations, so they compare only between sites with like neighbours, and to about 0.03 electron. In our tests an imbalance of under 0.2 electron followed the gradient poorly.", "At Ta1, Ta2, S1 and S2, a coarser mesh of k-points may change the gradient by up to a quarter, or by 0.04 × 10²¹ V/m² where it is small.", "Where the asymmetry is near 1, Vzz's sign and axis say little.", "The remaining notes are on the crystal's structure and ground state.", "Learned potentials relaxed some other structures of this formula and put them higher, and DFT didn't calculate them, so one may still be lower."]}, "run_times": {"this_property": ["r²SCAN single point with electric field gradients, 2 runs (26 atoms): 8 s (196 k-points) and 12 s (320 k-points) on 16 vCPUs (AMD EPYC).", "r²SCAN single point (26 atoms, 256 k-points): 16 s on 16 vCPUs (AMD EPYC).", "Together these used 9.6 vCPU-minutes."]}}